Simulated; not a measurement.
{"formula": "CuCdAlS3", "space_group": "Cm", "property": "electronic permittivity and Born charges", "method": {"name": "HSE06 perturbation theory, with the ions held, on the structure from r²SCAN", "program": "dft", "known_error": "In our tests of HSE06 on 19 crystals without moments, the electronic permittivity was typically 2% from the measured one, and at worst 35% too low."}, "notes": ["Those differ slightly, which adds to the error of any difference between the runs, and can by itself fail a check.", "The indices and the reflectance, at normal incidence, hold well below the gap and above the vibrations, and the polarisability is by Clausius and Mossotti's relation. A single permittivity is a mean over directions, and the single index and the reflectance follow from the mean electronic permittivity. The principal indices are listed lowest first, and the birefringence is their spread.", "Tensors have x along a and y in the plane of a and b, and a Born tensor is that of the atom at its site's listed position, with a row for each direction of the field. An element's sites are numbered in the structure's order.", "The structure's stability wasn't tested in HSE06.", "The remaining notes are on the crystal's structure and ground state.", "r²SCAN puts Cu's and Ag's filled d levels too high, so such a compound's gap is typically 0.6 to 1.1 eV too narrow, and can close."], "caution": "Some of these results are doubtful; see the notes after them.", "structure": {"cell": {"a": 12.811, "b": 3.834, "c": 5.531, "beta": 115.36}, "sites": [["Cu", "2a", 0, 0, 0], ["Cd", "2a", 0.331, 0, 0.3161], ["Al", "2a", 0.6573, 0, 0.632], ["S", "2a", 0.1497, 0, 0.8632], ["S", "2a", 0.5083, 0, 0.2315], ["S", "2a", 0.8283, 0, 0.6111]], "relaxed_in": "r²SCAN", "starting_structure": "a calculated one, made by putting other elements into a structure from the Materials Project or the Crystallography Open Database and relaxing it with the learned potential PET-OMat"}, "values": {"electronic_permittivity": 5.52, "refractive_index": 2.35, "principal_refractive_indices": [2.324, 2.353, 2.374], "birefringence": 0.05, "reflectance_below_the_gap": 0.162, "electronic_polarisability_Å3_per_formula_unit": 17.6, "electronic_permittivity_tensor": [[5.54, 0, -0.01], [0, 5.4, 0], [-0.01, 0, 5.63]], "born_charges_e": [{"site": "Cu", "mean": 0.77, "tensor": [[0.76, 0, -0.05], [0, 0.77, 0], [0.04, 0, 0.78]]}, {"site": "Cd", "mean": 2.18, "tensor": [[2.26, 0, -0.12], [0, 2.04, 0], [-0.02, 0, 2.24]]}, {"site": "Al", "mean": 2.6, "tensor": [[2.62, 0, 0.29], [0, 2.74, 0], [-0.05, 0, 2.44]]}, {"site": "S1", "mean": -1.94, "tensor": [[-1.35, 0, -0.05], [0, -2.4, 0], [-0.03, 0, -2.06]]}, {"site": "S2", "mean": -1.71, "tensor": [[-1.96, 0, -0.37], [0, -1.27, 0], [-0.3, 0, -1.89]]}, {"site": "S3", "mean": -1.91, "tensor": [[-2.32, 0, 0.3], [0, -1.89, 0], [0.36, 0, -1.52]]}]}, "ground_state": {"method": "r²SCAN", "program": "dft", "energy_above_hull_meV_per_atom": 28, "magnetic_order": "none"}, "notes_on_the_results": {"notes": ["The field's k-mesh was a little too coarse. So HSE06's response is corrected by two thirds of the change that r²SCAN shows from that mesh to a converged one, since HSE06's electronic permittivity changed by about that share in our tests. Uncorrected, the mean electronic permittivity is 5.40.", "Where the gap without exact exchange is narrow or closed, as it is here, HSE06's electronic permittivity can be far off."]}, "run_times": {"this_property": ["HSE06 single point (6 atoms, 64 k-points): 17 s on 16 vCPUs (AMD EPYC).", "HSE06 DFPT permittivity and Born charges with their ground state (6 atoms, 64 k-points): 12 min on 16 vCPUs (AMD EPYC).", "r²SCAN DFPT permittivity and Born charges with their ground state (6 atoms, 64 k-points): 83 s on 4 vCPUs (AMD EPYC).", "r²SCAN DFPT permittivity and Born charges with their ground state (6 atoms, 200 k-points, 1,372-point k-mesh for the density and further k-points of its own for the field's response): 48 s on 16 vCPUs (AMD EPYC).", "Together these used 3.5 vCPU-hours."]}}